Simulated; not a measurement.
{"formula": "Ag2NiMn2S6", "space_group": "C2/m", "property": "electric field gradients and quadrupole couplings", "method": {"name": "r²SCAN", "program": "our DFT code", "known_error": "In our tests on 74 crystals, none a known magnet or with a U, 83 quadrupole couplings lay typically 10% from the measured ones, but small ones can be far off, and in four salts with nearly degenerate d orbitals Fe's Mössbauer splittings were mostly 1.6 to 3 times too large."}, "notes": ["The gradients are for atoms at rest. Vzz is the tensor's principal value of largest size. A coupling is the size of eQVzz/h, for the isotope's tabulated quadrupole moment Q (Stone, IAEA, INDC(NDS)-0833, 2021). A site's number counts its element's sites in the structure's order.", "The gradient at Ni is less sure than the known error says. In our repeats of gradients over 0.3 × 10²¹ V/m² that passed our other checks, our DFT code's and VASP's sizes differed by over a quarter at 17 of 48 sites of Ni and 12 of 44 of Ir, against 4% of all others.", "The gradients are those of the magnetic state, whose order, uneven filling of the orbitals or slight distortion can give a site a gradient or an asymmetry that the structure's symmetry forbids. Where it makes a site's atoms differ, the largest is given. An NQR line leaves out the hyperfine field of that order, which would split it.", "The remaining notes are on the crystal's structure and ground state.", "r²SCAN's large moments can open a gap in a chalcogenide or pnictide of Fe, Co or Ni that is really a metal, as FeSe is, though a real gap may also be over twice as wide.", "r²SCAN can choose the wrong magnetic order, or give one to a crystal that really has none."], "caution": "Some of these results are doubtful; see the notes after them.", "structure": {"cell": {"a": 5.944, "b": 10.318, "c": 7.757, "beta": 113.48}, "sites": [["Ag", "4g", 0, 0.183, 0], ["Ni", "2c", 0, 0, 0.5], ["Mn", "4h", 0, 0.3411, 0.5], ["S", "4i", 0.4374, 0, 0.6836], ["S", "8j", 0.0755, 0.1695, 0.3232]], "relaxed_in": "r²SCAN", "starting_structure": "a calculated one from the Alexandria database"}, "values": {"sites": {"Ag": {"Vzz_1e21_V_per_m2": -19.8, "asymmetry": 0.04}, "Ni": {"Vzz_1e21_V_per_m2": -1.3, "asymmetry": 0.83, "isotope": "61Ni", "quadrupole_coupling_size_MHz": 5.08, "highest_NQR_line_MHz": 2.82}, "Mn": {"Vzz_1e21_V_per_m2": 0.64, "asymmetry": 0.52, "Vzz_axis": "at 58° to its shortest bond (to S)", "isotope": "55Mn", "quadrupole_coupling_size_MHz": 5.14, "highest_NQR_line_MHz": 1.47}, "S1": {"Vzz_1e21_V_per_m2": -4.32, "asymmetry": 0.13, "isotope": "33S", "quadrupole_coupling_size_MHz": 7.25, "highest_NQR_line_MHz": 3.64}, "S2": {"Vzz_1e21_V_per_m2": -2.6, "asymmetry": 0.86, "isotope": "33S", "quadrupole_coupling_size_MHz": 4.36, "highest_NQR_line_MHz": 2.43}}}, "ground_state": {"method": "r²SCAN", "program": "our DFT code", "energy_above_hull_meV_per_atom": 39, "magnetic_order": "antiferromagnetic"}, "repeats": [{"of": "a calculation of field gradients", "report": ["Electric field gradients at Mn, by VASP in r²SCAN, for the crystal at rest. Vzz is the tensor's principal value of largest size, in 10²¹ V/m², and η its asymmetry. C_Q is the size of eQVzz/h, for ⁵⁵Mn, which has spin 5/2 and Q = +330 mb. Every atom is held where it was in our DFT code's calculation of the field gradients.", "Mn: Vzz = +0.63 at 59° to its shortest bond (to S) and η = 0.54, so ⁵⁵Mn has C_Q = 5.04 MHz and its highest NQR line at 1.44 MHz.", "Vzz at other sites: Ag −19.9, Ni −1.24, S1 −4.18, S2 −2.50 (with η = 0.83, so of unsure sign).", "In our tests in r²SCAN, gradients of under 10²¹ V/m² differed between the two codes by 0.09 × 10²¹ or more at one site in ten.", "The number of sites follows from the structure, which the repeat holds, so it isn't checked."]}], "notes_on_the_results": {"notes": ["By Löwdin's projections, Mn's d orbitals hold 5.40 electrons, and dxy + dx²−y² − (dxz + dyz)/2 − dz² is +0.01, with z along the axis of Vzz. These counts move charge from anions to cations, so they compare only between sites with like neighbours, and to about 0.03 electron. A positive imbalance makes Vzz more positive, but uneven p orbitals, which aren't counted, often outweigh it.", "Where the asymmetry is near 1, Vzz's sign and axis say little."]}, "run_times": {"this_property": ["Our DFT code, r²SCAN single point with electric field gradients (22 atoms, 96 k-points, spin-polarised): 66 s on 16 vCPUs (AMD EPYC).", "Our DFT code, r²SCAN single point (22 atoms, 96 k-points, spin-polarised): 83 s on 16 vCPUs (AMD EPYC).", "Together these used 40 vCPU-minutes."]}}